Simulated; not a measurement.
{"formula": "AlTeS2", "space_group": "R-3m", "property": "relaxed structure and formation energy", "method": {"name": "r²SCAN", "program": "dft", "known_error": "On compounds other than oxides and halides in our tests, it missed measured formation enthalpies by 0.06 eV per atom and volumes by 1.6% on average. Its competing phases and elements may have used any of our builds. Put on one zero, their energies agreed within 0.13 meV per atom in nine of ten, but about one magnetic run in fifty ended in another state."}, "notes": ["A learned potential took the relaxation's first steps, and DFT finished it. No distortion of lower symmetry was looked for, except any that an order of spins or orbitals brings, so the crystal may be unstable against one.", "The values with spin–orbit coupling rest on a further run, with no atom moved. All the others leave it out.", "The hull is built from a list of measured and predicted phases of these elements, in the same method. Most of those were relaxed by a learned potential and then loosely by DFT, which in a few left the potential's cell as it was.", "The states at the Fermi level are averaged over about 0.1 eV.", "The formation energy is relative to fcc Al, trigonal Te and orthorhombic S₈.", "Our list of phases has no other structure of this formula, so none was compared."], "caution": "Some of these results are doubtful; see the notes after them.", "values": {"formation_energy_eV_per_atom": -0.688, "energy_above_hull_meV_per_atom": 89, "cohesive_energy_eV_per_atom": 3.63, "band_gap_eV": 0.0, "states_at_fermi_level_per_eV_per_atom": 0.27, "unenhanced_sommerfeld_coefficient_mJ_per_K2_per_mol_of_atoms": 0.64, "density_g_per_cm3": 4.21, "volume_Å3_per_atom": 21.59, "magnetic_order": "none", "formation_energy_with_spin_orbit_eV_per_atom": -0.692, "band_gap_with_spin_orbit_eV": 0.0, "states_at_fermi_level_with_spin_orbit_per_eV_per_atom": 0.29, "dimensions_of_bonding": 3, "is_polar": false, "nearest_neighbours_Å": {"Al–S": 2.42, "Te–S": 2.66}, "neighbours": {"Al": "6 S at 2.42 Å [AlS₆ octahedron, angles 85 to 95°]", "Te": "2 S at 2.66 Å (180° apart)", "S": "3 Al at 2.42 Å and 1 Te at 2.66 Å"}, "shortest_distances_of_other_pairs_Å": {"Al–Al": 3.56}, "lowest_mixture_of_other_formulas": [{"formula": "Al2S3", "space_group": "I4_1/amd", "share_of_atoms": 0.625, "formation_energy_eV_per_atom": -1.244, "structure_is_from": "the Materials Project"}, {"formula": "Te", "share_of_atoms": 0.25}, {"formula": "S", "share_of_atoms": 0.125}], "energy_above_that_mixture_meV_per_atom": 89}, "structure": {"cell": {"a": 3.555, "c": 23.667}, "sites": [["Al", "3a", 0, 0, 0], ["Te", "3b", 0, 0, 0.5], ["S", "6c", 0, 0, 0.3875]], "relaxed_in": "r²SCAN", "before_relaxation": {"source": "a calculated one from the Open Quantum Materials Database", "space_group": "R-3m", "cell": {"a": 3.563, "c": 23.783}, "sites": [["Al", "3a", 0, 0, 0], ["Te", "3b", 0, 0, 0.5], ["S", "6c", 0, 0, 0.3876]]}}, "notes_on_the_results": {"notes": ["In a separate calculation of its elastic constants at 0 K, a strain lowered the structure's energy, so it came out mechanically unstable. These values are for it undistorted.", "Through its 6 S, Al shares edges with 6 Al. That count leaves out Te.", "No moments survive from a start with parallel spins."]}, "run_times": {"relaxation_and_ground_state": ["The learned potential PET-MAD, first guess at the structure, which DFT may not use (4 atoms): 11 s on 4 vCPUs (AMD EPYC).", "r²SCAN single point, 3 runs (4 atoms): from 5 s (121 k-points, spin-polarised) to 7 s (432 k-points, spin-polarised, light settings) on 4 vCPUs (AMD EPYC), summing to 17 s.", "r²SCAN relaxation (4 atoms, 512 k-points, 6 steps): 11 s on 4 vCPUs (AMD EPYC).", "r²SCAN relaxation (4 atoms, 2,700 k-points, 4 steps): 13 s on 16 vCPUs (AMD EPYC).", "r²SCAN single point with band energies (4 atoms, 578 k-points, bands at 267 k-points): 13 s on 4 vCPUs (AMD EPYC).", "r²SCAN single point with density of states (4 atoms, 2,000 k-points): 16 s on 4 vCPUs (AMD EPYC).", "r²SCAN+SOC single point with density of states (4 atoms, 2,000 k-points): 13 s on 16 vCPUs (AMD EPYC).", "Together these used 11 vCPU-minutes."]}}